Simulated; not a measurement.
{"formula": "Cu2MgSiSe3S", "space_group": "Cm", "property": "elastic stiffness", "method": {"name": "r²SCAN, from the stresses under strains of about 1% with the atoms relaxed, at 0 K", "program": "dft", "known_error": "In our tests of r²SCAN on semiconductors and insulators without moments, the bulk modulus was typically 6% from the measured one (167 crystals), and the shear modulus 4%, mostly too high (57)."}, "notes": ["The constants are the independent ones, in Voigt's notation, with x along a and y in the plane of a and b.", "The first three moduli are a polycrystal's, as Hill's means of Reuss's and Voigt's bounds, and they give the sound speeds and the Debye temperature. The hydrostatic bulk modulus is a single crystal's, in the limit of zero pressure. The minimum conductivity is Cahill's estimate of what vibrations alone would carry in the same solid fully disordered, at high temperature, and isn't the crystal's.", "An elastically stable crystal can still have unstable vibrations.", "The remaining notes are on the crystal's structure and ground state.", "r²SCAN puts Cu's and Ag's filled d levels too high, so such a compound's gap is typically 0.6 to 1.1 eV too narrow, and can close."], "values": {"bulk_modulus_GPa": 69.8, "shear_modulus_GPa": 27.7, "young_modulus_GPa": 73.3, "poisson_ratio": 0.32, "elastically_stable": true, "elastic_constants_GPa": {"C11": 116, "C12": 41.2, "C13": 58.2, "C22": 116, "C23": 55.7, "C33": 87.2, "C44": 37.4, "C55": 38.5, "C66": 17.5, "C15": -0.4, "C25": -0.5, "C35": -0.9, "C46": -0.5}, "density_g_per_cm3": 4.43, "hydrostatic_bulk_modulus_GPa": 69.6, "bulk_modulus_bounds_GPa": [69.6, 70.0], "shear_modulus_bounds_GPa": [25.7, 29.7], "universal_anisotropy_index": 0.78, "bulk_over_shear_modulus": 2.52, "young_moduli_along_x_y_z_GPa": [77.3, 80.5, 46.0], "linear_compressibilities_along_x_y_z_per_TPa": [4.07, 4.27, 6.02], "longitudinal_sound_speed_km_per_s": 4.91, "transverse_sound_speed_km_per_s": 2.5, "mean_sound_speed_km_per_s": 2.8, "debye_temperature_K": 302, "minimum_lattice_thermal_conductivity_W_per_m_K": 0.72}, "structure": {"cell": {"a": 7.922, "b": 7.937, "c": 6.629, "beta": 126.18}, "sites": [["Cu", "4b", 0, 0.2359, 0], ["Mg", "2a", 0.4812, 0, 0.4739], ["Si", "2a", 0.9988, 0, 0.4828], ["Se", "2a", 0.6395, 0, 0.2252], ["Se", "4b", 0.1235, 0.2298, 0.7423], ["S", "2a", 0.0955, 0, 0.2384]], "relaxed_in": "r²SCAN", "starting_structure": "a calculated one from the Open Quantum Materials Database"}, "ground_state": {"method": "r²SCAN", "program": "dft", "energy_above_hull_meV_per_atom": 20, "magnetic_order": "none"}, "run_times": {"this_property": ["r²SCAN relaxation in a fixed cell for the elastic constants, 9 runs (8 atoms, 5×5×5 k-mesh): from 7 s (2 steps) to 22 s (5 steps) on 16 vCPUs (AMD EPYC), summing to 2.2 min."]}}